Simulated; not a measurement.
{"series": "Knocking F, kicked with any ligands of its own, off bare cubic TaN(100), along the normal, after a modification (N replaced by 3 F)", "what_changes": "the coverage, and with it the site", "about": "These values are gathered from the members' own records, and the series may have further members that aren't given here. A pair of members is compared in the methods that have both. The methods disagree on it if two put it in opposite orders, each by more than any stated margin, and it's otherwise too close to tell if one is within that margin. Signs are counted likewise. A percentage is null where the mean size is within the margin. Agreement between methods doesn't show that they're right.", "quantities": [{"quantity": "the least kick that takes it off, in eV", "methods_and_checks": ["Molecular dynamics in r²SCAN in VASP, on few k-points, with each threshold found to within 3%. Where surfaces are compared, each has one site, chosen for its few bonds to the host, and beside a foreign atom if any is. It needn't be the easiest site. A group's atoms all get the same velocity, and the threshold for a recoil of just one of them could be quite different. A sample was searched again in other functionals. Three thresholds in r²SCAN were checked against electron-beam damage. A threshold's largest part is the energy to free an atom, which was checked by 24 elements' cohesive energies, without zero-point or spin–orbit terms. In r²SCAN those are a mean of 0.36 eV (6%) off, and the differences between elements 0.51 eV (25%), of which 94% have the right sign. The three thresholds meet the marks that were set beforehand, and those differences miss theirs, of 20%. Neither check has a surface of this sort, so it's unchecked."], "members": [{"member": "1 in the cell, or 1.3 per nm²: F from atom 65, with 1 bond to Ta", "note": "Its own record lists doubts.", "r²SCAN": 6.1}, {"member": "2 in the cell, or 2.6 per nm²: F from atom 65, with 1 bond to Ta", "note": "Its own record lists doubts.", "r²SCAN": 6.28}, {"member": "4 in the cell, or 5.2 per nm²: F from atom 46, with 2 bonds to Ta", "note": "The modifier has parted the slab's top layers from the rest. Its own record lists doubts.", "r²SCAN": 6.14}]}, {"quantity": "the frozen removal energy, in eV", "methods_and_checks": ["In VASP, on few k-points. The energy to take the kicked atoms far away with every atom frozen, theirs and the slab's, as single points on the r²SCAN structure. The slab and the free atoms are each neutral, and each the lowest that a few starting spins led to. The other methods start from r²SCAN's electronic states, and only rVV10 has long-range dispersion. Nothing relaxes, so it's more than a desorption energy. It can't be measured."], "members": [{"member": "1 in the cell, or 1.3 per nm²: F from atom 65, with 1 bond to Ta", "note": "Its own record lists doubts.", "r²SCAN": 6.12, "r²SCAN+rVV10": 6.16, "PBEsol": 6.3, "RPBE": 5.75}, {"member": "2 in the cell, or 2.6 per nm²: F from atom 65, with 1 bond to Ta", "note": "Its own record lists doubts.", "r²SCAN": 6.09, "r²SCAN+rVV10": 6.15, "PBEsol": 6.32, "RPBE": 5.76}, {"member": "4 in the cell, or 5.2 per nm²: F from atom 46, with 2 bonds to Ta", "note": "Its own record lists doubts.", "r²SCAN": 6.06, "r²SCAN+rVV10": 6.14, "PBEsol": 6.23, "RPBE": 5.54}], "agreement": {"margin": 0.1, "all methods": {"on_each_member's_sign": {"agree": 3, "disagree": 0}, "on_each_pair's_order": {"agree": 0, "disagree": 0, "too_close_to_tell": 3}}, "r²SCAN+rVV10 against r²SCAN": {"on_each_member's_sign": {"agree": 3, "disagree": 0}, "on_each_pair's_order": {"agree": 0, "disagree": 0, "too_close_to_tell": 3}, "mean_difference": 0.06, "mean_absolute_difference_as_percent_of_the_mean_size": 1.0, "mean_absolute_difference_in_changes_between_members_as_percent_of_their_mean_size": null}, "PBEsol against r²SCAN": {"on_each_member's_sign": {"agree": 3, "disagree": 0}, "on_each_pair's_order": {"agree": 0, "disagree": 0, "too_close_to_tell": 3}, "mean_difference": 0.193, "mean_absolute_difference_as_percent_of_the_mean_size": 3.2, "mean_absolute_difference_in_changes_between_members_as_percent_of_their_mean_size": null}, "RPBE against r²SCAN": {"on_each_member's_sign": {"agree": 3, "disagree": 0}, "on_each_pair's_order": {"agree": 0, "disagree": 0, "too_close_to_tell": 3}, "mean_difference": -0.407, "mean_absolute_difference_as_percent_of_the_mean_size": 6.7, "mean_absolute_difference_in_changes_between_members_as_percent_of_their_mean_size": null}}}]}